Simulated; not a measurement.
{"formula": "C2H12F6N6Zr", "space_group": "P-1", "property": "electric field gradients and quadrupole couplings", "method": {"name": "r²SCAN+rVV10", "program": "dft", "known_error": "In our tests on 74 crystals, 83 quadrupole couplings of various elements lay typically 10% from the measured ones, and within 25% four times in five, though small ones can be far off."}, "notes": ["The gradients are for atoms at rest. Vzz is the tensor's principal value of largest size. A coupling is the size of eQVzz/h, for the isotope's tabulated quadrupole moment Q (Stone, IAEA, INDC(NDS)-0833, 2021). A site's number counts its element's sites in the structure's order.", "Our tests had no ²H, and no ¹⁴N in a molecule. Where water or a CH₃, NH₃ or NH₄ group turns, a measured coupling is an average, and can be far smaller.", "The remaining notes are on the crystal's structure and ground state.", "In a crystal of molecules, the gap in r²SCAN+rVV10 was typically 35 to 45% narrower than by G₀W₀ in our tests."], "caution": "Some of these results are doubtful; see the notes after them.", "structure": {"cell": {"a": 8.028, "b": 8.363, "c": 9.782, "alpha": 103.09, "beta": 108.13, "gamma": 118.72}, "sites": [["Zr", "2i", -0.0072, 0.3427, 0.3322], ["C", "2i", 0.2249, 0.35, 0.9236], ["C", "2i", 0.3376, 0.0413, 0.3418], ["N", "2i", 0.213, 0.9954, 0.4107], ["N", "2i", 0.1894, 0.2127, 0.9791], ["N", "2i", 0.1968, 0.4908, 0.9807], ["N", "2i", 0.2902, 0.3481, 0.8139], ["N", "2i", 0.3891, 0.9183, 0.2919], ["N", "2i", 0.4031, 0.2065, 0.3174], ["H", "2i", 0.1792, 0.0934, 0.4489], ["H", "2i", 0.1781, 0.8823, 0.4442], ["H", "2i", 0.1145, 0.2025, 0.0467], ["H", "2i", 0.1906, 0.0934, 0.9291], ["H", "2i", 0.1841, 0.5082, 0.0821], ["H", "2i", 0.2724, 0.2196, 0.7552], ["H", "2i", 0.2952, 0.4397, 0.761], ["H", "2i", 0.2503, 0.6095, 0.9535], ["H", "2i", 0.3384, 0.7923, 0.3111], ["H", "2i", 0.4841, 0.029, 0.7303], ["H", "2i", 0.4021, 0.3172, 0.3842], ["H", "2i", 0.4891, 0.7516, 0.7242], ["F", "2i", -0.0876, 0.1782, 0.107], ["F", "2i", 0.1004, 0.6445, 0.4784], ["F", "2i", 0.1961, 0.9534, 0.7026], ["F", "2i", 0.233, 0.5396, 0.2973], ["F", "2i", 0.2825, 0.6794, 0.7819], ["F", "2i", 0.2327, 0.3544, 0.4937]], "relaxed_in": "r²SCAN+rVV10", "starting_structure": "a calculated one from the Materials Project"}, "values": {"sites": {"Zr": {"Vzz_1e21_V_per_m2": -4.59, "asymmetry": 0.67, "isotope": "91Zr", "quadrupole_coupling_size_MHz": 19.6, "highest_NQR_line_MHz": 5.47}, "C1": {"Vzz_1e21_V_per_m2": 2.98, "asymmetry": 0.05}, "C2": {"Vzz_1e21_V_per_m2": 2.85, "asymmetry": 0.06}, "N1": {"Vzz_1e21_V_per_m2": -8.37, "asymmetry": 0.33, "Vzz_axis": "at 86° to the line to its nearest atom, an H", "isotope": "14N", "quadrupole_coupling_size_MHz": 4.14, "highest_NQR_line_MHz": 3.44}, "N2": {"Vzz_1e21_V_per_m2": -7.68, "asymmetry": 0.39, "Vzz_axis": "at 84° to the line to its nearest atom, an H", "isotope": "14N", "quadrupole_coupling_size_MHz": 3.8, "highest_NQR_line_MHz": 3.22}, "N3": {"Vzz_1e21_V_per_m2": -8.23, "asymmetry": 0.34, "Vzz_axis": "at 82° to the line to its nearest atom, an H", "isotope": "14N", "quadrupole_coupling_size_MHz": 4.07, "highest_NQR_line_MHz": 3.4}, "N4": {"Vzz_1e21_V_per_m2": -8.29, "asymmetry": 0.34, "Vzz_axis": "at 82° to the line to its nearest atom, an H", "isotope": "14N", "quadrupole_coupling_size_MHz": 4.1, "highest_NQR_line_MHz": 3.42}, "N5": {"Vzz_1e21_V_per_m2": -8.26, "asymmetry": 0.35, "Vzz_axis": "at 84° to the line to its nearest atom, an H", "isotope": "14N", "quadrupole_coupling_size_MHz": 4.08, "highest_NQR_line_MHz": 3.42}, "N6": {"Vzz_1e21_V_per_m2": -8.03, "asymmetry": 0.38, "Vzz_axis": "at 82° to the line to its nearest atom, an H", "isotope": "14N", "quadrupole_coupling_size_MHz": 3.97, "highest_NQR_line_MHz": 3.35}, "H1": {"Vzz_1e21_V_per_m2": 3.45, "asymmetry": 0.19, "isotope": "2H", "quadrupole_coupling_size_MHz": 0.238, "highest_NQR_line_MHz": 0.19}, "H2": {"Vzz_1e21_V_per_m2": 3.39, "asymmetry": 0.19, "isotope": "2H", "quadrupole_coupling_size_MHz": 0.235, "highest_NQR_line_MHz": 0.187}, "H3": {"Vzz_1e21_V_per_m2": 3.28, "asymmetry": 0.2, "isotope": "2H", "quadrupole_coupling_size_MHz": 0.227, "highest_NQR_line_MHz": 0.182}, "H4": {"Vzz_1e21_V_per_m2": 3.37, "asymmetry": 0.16, "isotope": "2H", "quadrupole_coupling_size_MHz": 0.233, "highest_NQR_line_MHz": 0.184}, "H5": {"Vzz_1e21_V_per_m2": 3.35, "asymmetry": 0.19, "isotope": "2H", "quadrupole_coupling_size_MHz": 0.232, "highest_NQR_line_MHz": 0.185}, "H6": {"Vzz_1e21_V_per_m2": 3.37, "asymmetry": 0.18, "isotope": "2H", "quadrupole_coupling_size_MHz": 0.233, "highest_NQR_line_MHz": 0.185}, "H7": {"Vzz_1e21_V_per_m2": 3.54, "asymmetry": 0.16, "isotope": "2H", "quadrupole_coupling_size_MHz": 0.245, "highest_NQR_line_MHz": 0.193}, "H8": {"Vzz_1e21_V_per_m2": 3.5, "asymmetry": 0.16, "isotope": "2H", "quadrupole_coupling_size_MHz": 0.242, "highest_NQR_line_MHz": 0.191}, "H9": {"Vzz_1e21_V_per_m2": 3.16, "asymmetry": 0.2, "isotope": "2H", "quadrupole_coupling_size_MHz": 0.219, "highest_NQR_line_MHz": 0.175}, "H10": {"Vzz_1e21_V_per_m2": 3.41, "asymmetry": 0.19, "isotope": "2H", "quadrupole_coupling_size_MHz": 0.235, "highest_NQR_line_MHz": 0.188}, "H11": {"Vzz_1e21_V_per_m2": 3.57, "asymmetry": 0.17, "isotope": "2H", "quadrupole_coupling_size_MHz": 0.247, "highest_NQR_line_MHz": 0.195}, "H12": {"Vzz_1e21_V_per_m2": 3.24, "asymmetry": 0.2, "isotope": "2H", "quadrupole_coupling_size_MHz": 0.224, "highest_NQR_line_MHz": 0.179}, "F1": {"Vzz_1e21_V_per_m2": 4.29, "asymmetry": 0.87}, "F2": {"Vzz_1e21_V_per_m2": 4.29, "asymmetry": 0.8}, "F3": {"Vzz_1e21_V_per_m2": 4.98, "asymmetry": 0.72}, "F4": {"Vzz_1e21_V_per_m2": 4.98, "asymmetry": 0.63}, "F5": {"Vzz_1e21_V_per_m2": 3.12, "asymmetry": 0.93}, "F6": {"Vzz_1e21_V_per_m2": 2.78, "asymmetry": 0.78}}}, "ground_state": {"method": "r²SCAN+rVV10", "program": "dft", "energy_above_hull_meV_per_atom": 0, "magnetic_order": "none"}, "notes_on_the_results": {"notes": ["By Löwdin's projections, N1's p orbital along the axis of Vzz holds 1.68 electrons, and the two across it 1.29 each on average; N4's p orbital along the axis of Vzz holds 1.68 electrons, and the two across it 1.28 each on average; N5's p orbital along the axis of Vzz holds 1.68 electrons, and the two across it 1.29 each on average. These counts move charge from anions to cations, so they compare only between sites with like neighbours, and to about 0.03 electron. In our tests such counts followed large changes of a gradient, but not always those of about 10%.", "Where the asymmetry is near 1, Vzz's sign and axis say little.", "The remaining notes are on the crystal's structure and ground state.", "The crystal's relaxation moved far from the starting structure."]}, "run_times": {"this_property": ["r²SCAN+rVV10 single point with electric field gradients (54 atoms, 100 k-points): 22 s on 16 vCPUs (AMD EPYC).", "r²SCAN+rVV10 single point (54 atoms, 100 k-points): 38 s on 16 vCPUs (AMD EPYC).", "Together these used 16 vCPU-minutes."]}}